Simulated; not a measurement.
{"formula": "ZrAsSe", "space_group": "Immm", "property": "Bader charges", "method": {"name": "r²SCAN, with Bader's analysis of the density", "program": "our DFT code", "known_error": "In our tests on over 100 crystals, our DFT code's and VASP's mean charges of an element differed by 0.01 e in the median, and by about 0.3 e at most, in perchlorates, where our DFT code's match a calculation with all the electrons."}, "notes": ["A Bader charge is not an oxidation state: in a salt it's usually smaller, and in an alloy it also counts how the atoms share the space.", "Our own script averages the atoms' charges, and gives any maximum of the density on a bond between two like atoms of a non-metal or metalloid to those atoms.", "Electrons between the atoms, as in an electride, count as an atom's unless the density has a maximum there."], "structure": {"cell": {"a": 3.685, "b": 5.233, "c": 12.853}, "sites": [["Zr", "4i", 0, 0, 0.3681], ["As", "4g", 0, 0.2377, 0], ["Se", "4j", 0.5, 0, 0.2106]], "relaxed_in": "r²SCAN", "starting_structure": "a calculated one from the Alexandria database"}, "values": {"mean_charges_e": {"Zr": 1.83, "As": -0.83, "Se": -1.01}, "mean_basin_volumes_Å3": {"Zr": 13.5, "As": 23.5, "Se": 24.9}}, "ground_state": {"method": "r²SCAN", "program": "our DFT code", "energy_above_hull_meV_per_atom": 0, "magnetic_order": "none"}, "run_times": {"this_property": ["Our DFT code, r²SCAN single point with Bader charges (6 atoms, 800 k-points): 31 s on 4 vCPUs (AMD EPYC)."]}}